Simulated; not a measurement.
{"formula": "Li3MnFe2(BO3)3", "space_group": "P1", "property": "refractive index and optical absorption", "method": {"name": "r²SCAN+U by independent particles, moved to HSE06's gap, without excitons, local fields, phonons or spin–orbit coupling", "program": "dft", "known_error": "We have no test on magnets, and in our tests on 54 other crystals with direct gaps over 1.2 eV, it missed the refractive index measured below the gap by 3% on average."}, "notes": ["In a magnet one shift for all transitions is crude, and those within an ion's own shell, which colour many such crystals, are missing.", "The onsets share the error of HSE06's gap. In our tests on 44 magnetic insulators of 3d metals, HSE06 missed the measured gap, mostly an edge of absorption, by 0.7 eV on average, and was usually too wide.", "The remaining notes are on the crystal's structure and ground state.", "In our tests on oxides, the gap in r²SCAN with a U missed measured ones by 0.5 eV on average, and was about as often too wide as too narrow.", "r²SCAN+U can choose the wrong magnetic order, or give one to a crystal that really has none.", "With a U, an order of the d orbitals can distort a crystal far more than it really does."], "caution": "The crystal's structure or ground state is in some doubt; see the notes after the results.", "values": {"refractive_index_at_long_wavelengths": 1.74, "electronic_permittivity": 3.04, "refractive_index_at_589_nm": 1.77, "refractive_index_at_589_nm_by_polarisation": {"nearly perpendicular to the bc plane": 1.74, "at 11° from b": 1.78, "at 18° from c": 1.79}, "birefringence_at_long_wavelengths": 0.045, "birefringence_at_589_nm": 0.047, "abbe_number": 41, "onset_of_direct_absorption_at_1_per_μm_eV": 4.17, "onset_above_band_gap_eV": 0.64, "onset_of_direct_absorption_at_10_per_μm_eV": 5.9, "direct_absorption_at_589_nm_per_μm": 0, "efficiency_of_an_ideal_solar_cell_0.5_μm_thick_by_direct_absorption_percent": 0.1}, "structure": {"cell": {"a": 3.124, "b": 8.075, "c": 8.098, "alpha": 60.42, "beta": 89.68, "gamma": 88.67}, "sites": [["Li", "1a", 0, 0, 0], ["Li", "1a", 0.0078, 0.3162, 0.4279], ["Li", "1a", 0.973, 0.578, 0.742], ["Mn", "1a", 0.4862, 0.284, 0.0977], ["Fe", "1a", 0.4841, 0.6778, 0.3583], ["Fe", "1a", 0.5174, 0.9311, 0.7108], ["B", "1a", 0.4929, 0.2999, 0.7212], ["B", "1a", 0.9923, 0.9622, 0.3936], ["B", "1a", 0.9943, 0.6309, 0.0605], ["O", "1a", 0.0288, 0.7217, 0.166], ["O", "1a", 0.0626, 0.0452, 0.505], ["O", "1a", 0.4812, 0.4126, 0.8062], ["O", "1a", 0.4922, 0.1038, 0.8335], ["O", "1a", 0.5051, 0.3842, 0.5261], ["O", "1a", 0.913, 0.7697, 0.4789], ["O", "1a", 0.9775, 0.4363, 0.1491], ["O", "1a", 0.9773, 0.7378, 0.865], ["O", "1a", 0.999, 0.0714, 0.1988]], "relaxed_in": "r²SCAN+U (U = 1.7 eV on Mn and 2.5 eV on Fe)", "starting_structure": "a calculated one from the Materials Project"}, "ground_state": {"method": "r²SCAN+U", "program": "dft", "energy_above_hull_meV_per_atom": 5, "magnetic_order": "antiferromagnetic"}, "notes_on_the_results": {"notes": ["Every transition is moved up by 0.62 eV, which makes the least direct gap 3.58 eV, as in HSE06. The band gap in HSE06 is 3.54 eV, and without phonons nothing is absorbed between the two.", "The transition across r²SCAN+U's least direct gap is forbidden or nearly so: its Kane energy 2|p|²/m is under 0.01 eV. No transition at that point up to 3.0 eV higher has a mean Kane energy of 1 eV.", "Direct absorption that is under 1 per μm, but can still matter in a thick piece, begins at the least direct gap of 3.58 eV.", "Some polarisation reaches 1 per μm at 4.00 eV, and each has done so by 4.39 eV. But they don't all reach it at once until 4.89 eV.", "The remaining notes are on the crystal's structure and ground state.", "The crystal's relaxation began in space group Pm with 18 atoms in the primitive cell, and didn't keep that symmetry.", "The lowest calculated mixture of competing phases rests on the fitted energy of Fe, with which that metal's compounds are usually off by 0.1 eV for each of its atoms, and seldom by over 0.3. Alloys and other metal-rich compounds of Fe are left out in r²SCAN+U, and one of them might lower the mixture."]}, "run_times": {"this_property": ["HSE06 single point with band energies (36 atoms, 24 k-points, bands at 4 k-points, spin-polarised): 4.9 min on 16 vCPUs (Intel Xeon).", "r²SCAN+U single point with independent-particle optics (36 atoms, 120 k-points, 60-point k-mesh for the optics, 236 bands, k·p interpolation between the k-points, spin-polarised): 3.2 min on 16 vCPUs (Intel Xeon).", "r²SCAN+U single point with independent-particle optics (36 atoms, 120 k-points, 1 k-point for the optics, 81 empty bands, spin-polarised): 4.1 min on 16 vCPUs (Intel Xeon).", "Together these used 3.2 vCPU-hours."]}}